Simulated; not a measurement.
{"formula": "CsYMnTe3", "space_group": "Cmcm", "property": "relaxed structure and formation energy", "method": {"name": "r²SCAN+rVV10", "program": "dft"}, "notes": ["A learned potential took the relaxation's first steps, and DFT finished it. No distortion of lower symmetry was looked for, except any that an order of spins or orbitals brings, so the crystal may be unstable against one.", "The values with spin–orbit coupling rest on a further run, with no atom moved and the spins started along c. All the others leave it out.", "The hull is built from a list of measured and predicted phases of these elements, in the same method. Most of those were relaxed by a learned potential and then loosely by DFT, which in a few left the potential's cell as it was.", "In our tests the cohesive energies of 22 transition metals missed by 0.4 eV per atom on average, and a compound carries its elements' errors in proportion.", "A label such as Te1 counts that element's sites, in the structure's order.", "Our list of phases has no other structure of this formula, so none was compared.", "Its gap is called direct or indirect in the zone of the magnetic cell, which is twice as large as the crystal's primitive cell and folds its bands.", "Without a U, the gap in r²SCAN+rVV10 of a compound with moments on an open d shell can be several times too narrow.", "With spin–orbit coupling a gap in r²SCAN+rVV10 is usually too narrow, so it needn't be nearer the real one than the gap without.", "r²SCAN+rVV10 can choose the wrong magnetic order, or give one to a crystal that really has none."], "caution": "Some of these results are doubtful; see the notes after them.", "structure": {"cell": {"a": 4.428, "b": 16.717, "c": 11.709}, "sites": [["Cs", "4c", 0, 0.2564, 0.25], ["Y", "4a", 0, 0, 0], ["Mn", "4c", 0, 0.5398, 0.25], ["Te", "4c", 0, 0.9417, 0.25], ["Te", "8f", 0, 0.3762, 0.5539]], "relaxed_in": "r²SCAN+rVV10", "before_relaxation": {"source": "a calculated one, made by putting other elements into a structure from the Materials Project or the Crystallography Open Database and relaxing it with the learned potential PET-OMat", "space_group": "Cmcm", "cell": {"a": 4.49, "b": 17.185, "c": 11.812}, "sites": [["Cs", "4c", 0, 0.2542, 0.25], ["Y", "4a", 0, 0, 0], ["Mn", "4c", 0, 0.5362, 0.25], ["Te", "4c", 0, 0.941, 0.25], ["Te", "8f", 0, 0.3808, 0.5569]]}}, "values": {"formation_energy_eV_per_atom": -1.339, "energy_above_hull_meV_per_atom": 0, "cohesive_energy_eV_per_atom": 4.02, "band_gap_eV": 1.75, "gap_is_direct": false, "least_direct_gap_eV": 1.76, "density_g_per_cm3": 5.05, "volume_Å3_per_atom": 36.11, "magnetic_order": "antiferromagnetic", "kind_of_order_is_decided_in_this_method": true, "net_moment_μB_per_formula_unit": 0.0, "formation_energy_with_spin_orbit_eV_per_atom": -1.331, "band_gap_with_spin_orbit_eV": 1.57, "dimensions_of_bonding": 3, "is_polar": false, "nearest_neighbours_Å": {"Mn–Te": 2.69, "Y–Te": 3.09, "Cs–Te": 3.81}, "neighbours": {"Cs": "8 Te (2 at 3.81, 4 at 3.88 and 2 at 4.08 Å)", "Y": "6 Te (2 at 3.09 and 4 at 3.10 Å) [YTe₆ octahedron]", "Mn": "4 Te (2 at 2.69 and 2 at 2.76 Å) [MnTe₄ tetrahedron, angles 107 to 117°]", "Te1": "2 Mn at 2.76 Å (107° apart), 2 Y at 3.09 Å and 2 Cs at 3.81 Å", "Te2": "1 Mn at 2.69 Å, 2 Y at 3.10 Å and 3 Cs (2 at 3.88 and 1 at 4.08 Å)"}, "shortest_distances_of_other_pairs_Å": {"Y–Mn": 3.73}, "lowest_mixture_of_other_formulas": [{"formula": "Cs2Mn3Te4", "space_group": "Ibam", "share_of_atoms": 0.5, "formation_energy_eV_per_atom": -0.953, "structure_is_from": "the Materials Project"}, {"formula": "CsY3Te5", "space_group": "Pnma", "share_of_atoms": 0.5, "formation_energy_eV_per_atom": -1.693, "structure_is_by_analogy": true}], "energy_above_that_mixture_meV_per_atom": -16}, "notes_on_the_results": {"notes": ["Through its 6 Te, Y shares edges with 2 Y and 4 Mn, and corners with 2 Y (Y–Te–Y 143°). Through its 4 Te, Mn shares edges with 4 Y, and corners with 2 Mn (Mn–Te–Mn 107°). That count leaves out Cs.", "The formation energy is relative to bcc Cs, hcp Y (ferromagnetic in r²SCAN+rVV10, unlike the real metal; the moments lower that metal by about 40 meV per Y atom), antiferromagnetic δ-Mn (lower in r²SCAN+rVV10 than its usual form) and trigonal Te.", "The relaxed crystal is itself among the listed phases, one from OQMD.", "Its band edges weren't searched for again with spin–orbit coupling, so its gap with that may be too wide."], "on_the_method": {"known_error": "On compounds with a large volume per atom in our tests, it missed measured formation enthalpies by 0.06 eV per atom and volumes by 1.7% on average. Its competing phases and elements may have used any of our builds. Put on one zero, their energies agreed within 0.13 meV per atom in nine of ten, but about one magnetic run in fifty ended in another state."}}, "run_times": {"relaxation_and_ground_state": ["r²SCAN+rVV10 single point, 4 runs (12 atoms, spin-polarised): from 13 s (24 k-points) to 46 s (48 k-points, light settings) on 4 vCPUs, summing to 1.9 min.", "r²SCAN+rVV10 single point, 8 runs (spin-polarised): from 13 s to 36 s (both of those: 24 atoms, 24 k-points, light settings) on 16 vCPUs, summing to 2.8 min.", "r²SCAN+rVV10 relaxation, 4 runs (spin-polarised): from 17 s (12 atoms, 120 k-points, 2 steps) to 30 s (24 atoms, 12 k-points, 5 steps) on 16 vCPUs (AMD EPYC), summing to 97 s.", "r²SCAN+rVV10 single point with band energies, 3 runs (24 atoms, spin-polarised): from 25 s (8 k-points, bands at 12 k-points) to 79 s (48 k-points, bands at 54 k-points) on 16 vCPUs, summing to 2.8 min.", "r²SCAN+rVV10+SOC single point with band energies (24 atoms, 8 k-points, bands at 12 k-points): 79 s on 16 vCPUs (AMD EPYC).", "Together these used 2.4 vCPU-hours."]}}